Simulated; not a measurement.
{"material": "amorphous Al₇₁B₂₉ oxynitride with 23% N", "family": "silicate glasses and oxynitrides", "design": {"base": "Al", "second": "B", "second_percent": 29, "third": null, "third_percent": 0, "fourth": null, "fourth_percent": 0, "nitrogen": 23}, "nominal_atomic_percent": {"Al": 30.27, "B": 12.37, "N": 13.19, "O": 44.17}, "method": "One cell of this glass, which learned potentials quenched from the melt and DFT then relaxed. One cell's values scatter about the glass's. Springs kept the hot anions from pairing. So fast a quench leaves more disorder than a real glass has, and the composition may really crystallise or unmix. VASP then calculated the cells in r²SCAN+rVV10 at one k-point, without spin. A cell counts as relaxed if no force is over 0.15 eV/Å. A learned potential proposes how the ions follow a strain or a field, and directions in which it slides are pinned. That can leave one cell's modulus a fifth too high. The moduli are Voigt's averages, an upper bound. Neighbours are counted within 1.32 times the cation's usual distance to its three nearest anions, and their means are over the cations. The mean bond length averages each kind of bond's median. The formation energy is from the elements' crystals and molecules, whose runs had their own cutoff and k-meshes, with no correction. The electrons' responses are plain r²SCAN's. The spectrum is of independent electrons on a finer mesh, with the empty bands raised by HSE06's shift. Tauc's line is fitted where α is 30,000 to 200,000 per cm, and no gap is given where it ends well below the cells' lowest transitions. The index is at 633 nm, from ε∞ in a finite field, with that spectrum's dispersion.", "check_against_measurements": {"summary": "Against measurements on dense films and bulk glasses of oxides and oxynitrides, this method's mean error, and its root-mean-square error in a change, were: density 1% low and 5% (45 cases); Young's modulus 18% low and 21% (29 cases); index 1% high and 3% (34 cases); dielectric constant κ 3% low and 37% (76 cases); Tauc gap 13% low and 23% (31 cases, and 1 with no value). Over amorphous materials of all sorts, they were 1% high and 2% for 50 bond lengths, and 1% high and 13% for 53 coordination numbers. No formation energy or thermal conductivity was compared.", "properties": {"density": {"bar": "met", "least_change_taken_as_resolved": "12%"}, "Young's modulus": {"bar": "missed, with an error in a change of 21% (23% among films), against a bar of 11% and 64% for predicting no change", "least_change_taken_as_resolved": "26%"}, "refractive index": {"bar": "missed, with an error in a change of 4.1% among films, against a bar of 3.5% and 19% for predicting no change", "least_change_taken_as_resolved": "7%"}, "dielectric constant κ": {"bar": "missed, with an error in a change of 37% (45% among films), against a bar of 15% and 90% for predicting no change", "least_change_taken_as_resolved": "57%"}, "Tauc gap": {"bar": "missed, with an error in a change of 23%, against a bar of 9% and 39% for predicting no change", "least_change_taken_as_resolved": "26%"}, "mean bond length": {"bar": "missed, with an error in a change of 2.7% among films, against a bar of 2% and 22% for predicting no change", "least_change_taken_as_resolved": "4%"}, "mean coordination number": {"bar": "missed, with an error in a change of 13% (15% among films), against a bar of 10% and 69% for predicting no change", "least_change_taken_as_resolved": "17%"}}}, "caution": "Some of these results are doubtful; see the notes after them.", "atoms_in_the_cell": {"Al": 31, "B": 12, "N": 13, "O": 45}, "density_g_per_cm3": 2.8, "youngs_modulus_gpa": 137.745, "mean_coordination": 3.977, "mean_bond_length_angstrom": 1.737, "formation_energy_ev_per_atom": -2.563, "static_dielectric_constant": 6.91, "refractive_index": 1.713, "tauc_gap_ev": 5.397, "bulk_modulus_gpa": 107.491, "shear_modulus_gpa": 53.538, "electronic_dielectric_constant": 2.881, "hse06_gap_between_levels_at_gamma_ev": 4.208, "failures": [], "structure_from_the_learned_potential": {"cubic_cell_side_angstrom": 10.369, "positions_angstrom": {"Al": [[4.474, 2.392, 6.054], [4.107, 7.665, 9.17], [8.567, 10.325, 8.893], [2.244, 10.063, 2.82], [8.323, 1.884, 3.171], [9.82, 2.979, 5.777], [6.805, 5.634, 9.557], [5.056, 9.273, 1.94], [8.926, 7.427, 7.761], [7.835, 7.179, 2.115], [9.255, 4.5, 8.835], [0.982, 10.348, 5.842], [4.669, 3.448, 0.272], [3.811, 7.431, 3.892], [10.094, 4.194, 1.407], [7.64, 2.314, 0.652], [6.359, 6.026, 4.657], [1.28, 3.077, 9.717], [6.743, 2.774, 8.435], [1.217, 8.946, 8.564], [3.818, 10.319, 7.347], [4.411, 7.521, 6.506], [7.4, 1.204, 6.376], [5.413, 6.322, 1.418], [10.344, 0.289, 0.453], [4.134, 4.235, 3.532], [5.114, 1.867, 2.838], [1.866, 6.702, 6.846], [2.523, 7.91, 1.004], [5.47, 9.921, 4.865], [10.121, 9.165, 3.197]], "B": [[1.637, 2.192, 7.15], [10.254, 6.877, 1.767], [9.045, 0.525, 4.815], [1.732, 2.13, 1.794], [5.393, 4.912, 6.924], [8.834, 7.161, 4.825], [5.135, 0.881, 10.043], [1.428, 4.635, 5.249], [8.338, 5.158, 6.107], [1.273, 3.849, 3.534], [3.452, 2.062, 8.67], [6.318, 8.391, 8.318]], "N": [[0.321, 4.052, 4.57], [7.681, 8.806, 8.249], [0.195, 4.393, 10.045], [9.067, 0.231, 3.426], [3.047, 2.028, 7.327], [1.237, 3.372, 2.237], [4.915, 5.887, 3.34], [5.87, 2.116, 10.054], [3.366, 8.644, 2.516], [8.518, 1.948, 5.069], [8.71, 6.543, 6.129], [4.937, 8.87, 7.79], [10.304, 9.93, 9.196]], "O": [[0.804, 2.565, 8.128], [9.62, 10.251, 5.911], [9.6, 5.739, 2.097], [4.101, 0.874, 9.017], [4.05, 7.109, 0.525], [7.725, 6.95, 3.915], [2.451, 4.48, 4.164], [1.186, 6.945, 1.484], [6.77, 2.027, 2.292], [5.189, 0.144, 3.205], [4.256, 0.505, 5.723], [4.46, 4.18, 6.327], [9.04, 4.168, 6.968], [6.982, 10.167, 5.529], [9.384, 8.009, 1.839], [2.092, 9.737, 7.149], [2.525, 8.579, 9.704], [7.391, 4.671, 5.258], [8.904, 2.965, 1.841], [1.19, 1.7, 0.537], [6.213, 8.002, 2.01], [0.504, 7.535, 7.686], [2.873, 7.23, 5.421], [1.014, 1.84, 5.958], [5.166, 10.193, 0.463], [3.324, 6.777, 7.84], [7.176, 6.047, 0.966], [0.834, 9.752, 1.759], [4.718, 2.739, 4.315], [4.337, 3.285, 1.977], [8.576, 0.817, 0.244], [5.935, 7.197, 9.033], [9.884, 7.863, 4.405], [5.072, 8.216, 4.897], [8.01, 1.431, 8.029], [7.854, 3.628, 9.63], [2.666, 1.34, 2.425], [5.973, 2.117, 6.943], [1.339, 9.776, 4.253], [6.162, 4.543, 8.023], [3.172, 3.02, 9.635], [8.446, 6.068, 8.836], [5.279, 5.003, 0.08], [5.608, 6.199, 6.331], [1.537, 5.048, 6.482]]}}, "structure_relaxed_by_dft": {"cubic_cell_side_angstrom": 10.347, "positions_angstrom": {"Al": [[4.457, 2.379, 6.031], [4.108, 7.64, 9.157], [8.547, 10.305, 8.886], [2.261, 10.044, 2.815], [8.27, 1.87, 3.174], [9.776, 2.973, 5.761], [6.805, 5.616, 9.538], [5.067, 9.246, 1.925], [8.923, 7.426, 7.753], [7.84, 7.154, 2.101], [9.245, 4.489, 8.819], [0.977, 10.324, 5.837], [4.649, 3.451, 0.269], [3.792, 7.404, 3.875], [10.053, 4.177, 1.424], [7.607, 2.305, 0.661], [6.348, 6.063, 4.646], [1.282, 3.097, 9.704], [6.73, 2.774, 8.42], [1.219, 8.932, 8.556], [3.808, 10.291, 7.339], [4.398, 7.505, 6.495], [7.367, 1.186, 6.378], [5.422, 6.299, 1.411], [10.319, 0.295, 0.453], [4.129, 4.234, 3.535], [5.048, 1.852, 2.813], [1.863, 6.687, 6.839], [2.533, 7.877, 1.003], [5.447, 9.89, 4.846], [10.109, 9.154, 3.178]], "B": [[1.619, 2.209, 7.134], [10.25, 6.855, 1.784], [9.006, 0.498, 4.804], [1.751, 2.125, 1.777], [5.389, 4.902, 6.904], [8.841, 7.158, 4.81], [5.116, 0.873, 10.009], [1.412, 4.63, 5.244], [8.32, 5.169, 6.086], [1.264, 3.843, 3.529], [3.439, 2.074, 8.635], [6.31, 8.37, 8.305]], "N": [[0.31, 4.047, 4.563], [7.669, 8.792, 8.236], [0.192, 4.408, 10.049], [9.025, 0.22, 3.412], [3.027, 2.049, 7.299], [1.236, 3.346, 2.24], [4.915, 5.883, 3.323], [5.845, 2.112, 10.029], [3.372, 8.62, 2.505], [8.475, 1.924, 5.067], [8.709, 6.549, 6.114], [4.931, 8.853, 7.78], [10.28, 9.913, 9.177]], "O": [[0.794, 2.595, 8.116], [9.595, 10.2, 5.897], [9.582, 5.724, 2.133], [4.079, 0.874, 8.982], [4.047, 7.074, 0.527], [7.718, 6.967, 3.902], [2.445, 4.488, 4.147], [1.212, 6.912, 1.521], [6.718, 2.014, 2.285], [5.172, 0.132, 3.193], [4.241, 0.493, 5.712], [4.46, 4.168, 6.298], [9.024, 4.17, 6.949], [6.955, 10.129, 5.525], [9.383, 7.996, 1.811], [2.086, 9.716, 7.139], [2.528, 8.557, 9.691], [7.374, 4.689, 5.23], [8.86, 2.96, 1.857], [1.191, 1.7, 0.52], [6.222, 7.978, 1.973], [0.509, 7.521, 7.682], [2.86, 7.221, 5.41], [0.979, 1.833, 5.953], [5.147, 10.156, 0.445], [3.323, 6.757, 7.826], [7.187, 6.005, 0.968], [0.846, 9.748, 1.757], [4.678, 2.717, 4.299], [4.317, 3.304, 1.969], [8.546, 0.812, 0.249], [5.933, 7.173, 9.027], [9.905, 7.837, 4.372], [5.065, 8.182, 4.88], [7.991, 1.431, 8.019], [7.839, 3.621, 9.62], [2.716, 1.33, 2.382], [5.94, 2.098, 6.947], [1.347, 9.783, 4.244], [6.158, 4.529, 8.003], [3.163, 3.023, 9.614], [8.434, 6.056, 8.808], [5.282, 4.993, 0.073], [5.603, 6.195, 6.321], [1.542, 5.033, 6.479]]}}, "notes_on_the_results": {"known_limit": "Over the 6 cells of amorphous Al₇₁B₂₉ oxynitride with 23% N, 5 of the 76 B atoms have only two neighbours. The learned potential's fast quench often leaves such atoms, so boron's coordination here, and the properties that depend on it, needn't be a real glass's."}, "run_times": ["melt and quench on the learned potential PET-MAD-S 1.6 (with VASP's single points, to correct its pressure), 6 runs (101 to 103 atoms): 4,691 to 7,564 s each on 4 vCPUs (AMD EPYC, Intel Xeon).", "r²SCAN+rVV10 relaxation in VASP, 6 runs (101 to 103 atoms): 228 to 399 s each on 16 vCPUs (AMD EPYC, Intel Xeon).", "r²SCAN response to a field in VASP, 4 runs (101 to 103 atoms): 545 to 950 s each on 16 vCPUs (AMD EPYC, Intel Xeon).", "r²SCAN+rVV10 force constants in VASP, 4 runs (101 to 103 atoms): 315 to 645 s each on 16 vCPUs (AMD EPYC, Intel Xeon).", "r²SCAN+rVV10 elastic constants in VASP, 6 runs (101 to 103 atoms): 596 to 989 s each on 16 vCPUs (AMD EPYC, Intel Xeon).", "HSE06 levels in VASP, 4 runs (101 to 103 atoms): 91 to 121 s each on 16 vCPUs (AMD EPYC, Intel Xeon).", "r²SCAN optical spectrum in VASP, 4 runs (101 to 103 atoms): 445 to 607 s each on 16 vCPUs (AMD EPYC)."]}